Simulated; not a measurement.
{"fragment": "SiCl2OH", "formula": "SiHOCl2", "face": "Mo₅Si₃(110)", "about": "Part of a network of reactions for the thermal atomic layer deposition of Mo5Si3 on itself. The slab was cut from the crystal at rev-vdW-DF2's lattice (a = 9.661, c = 4.905 Å), and is 6.8 Å thick, with its lowest 39% of atoms held and Si outermost. In rev-vdW-DF2 it had the lowest surface energy of 18 endings of 3 low-index faces that aren't polar, each in its smallest cell, at chemical potentials midway between those of the film's equilibria with its two neighbouring solids. In rev-vdW-DF2's tests of this slab with Cl, CO and an adatom, a finer k-mesh than the energies' moved an energy of adsorption by up to 0.01 eV (0.7%), a wider cell (where the site was the same) by 0.010 eV (0.5%), and more held layers by 0.11 eV (5.8%), where the percentages are of those energies' mean size.", "method": "Plane-wave PAW DFT. rev-vdW-DF2 made the structures and vibrations, from starts that learned potentials proposed, and r²SCAN+rVV10, optB88-vdW and RPBE are single points on those structures. optB88-vdW is close kin to rev-vdW-DF2, so their agreement shows little, and RPBE has no dispersion, so it binds large fragments too weakly. A star marks what is adsorbed. Each fragment is alone in its cell on a clean face, where a film that grows is crowded and rough. Energies are electronic, with no zero-point energy unless they say so. The slab is Mo30Si24, with its lowest 21 atoms held, in a cell of 1.01 nm² by 22.5 Å, with a dipole correction. Its k-mesh is 2×2 shifted for structures and 3×3 for energies, which are extrapolated from a Gaussian smearing of 0.2 eV. Each energy had a search for lower electronic states. rev-vdW-DF2's also tested for a magnet, and the other methods have spin only where it found one. Free molecules and solids were relaxed in rev-vdW-DF2 too, in cells and meshes of their own, and each method has one cutoff for them and the slab. Atoms count as bonded within 1.22 times the sum of their covalent radii plus 0.1 Å, and hollows of different stacking aren't told apart. Wavenumbers are with the slab held still, so by the reduced mass the stretch of a bond to one of its atoms is too low, by up to about half where that atom is much the lighter.", "search": "The learned potential PET-MAD relaxed 112 starts, which were made by docking it at random sites. It then tried 64 changes to the lowest. Another learned potential relaxed 144 more starts. DFT relaxed 5 of the proposed structures.", "known_errors": ["Against 9 binding energies of H, O and small molecules on Ru, Rh and Ir, derived from measurements, the mean absolute error was 0.33 eV (29% of the mean size) in rev-vdW-DF2, 0.49 (43%) in r²SCAN+rVV10, 0.33 (29%) in optB88-vdW and 0.29 (25%) in RPBE. In rev-vdW-DF2, all of them were too strong. RPBE's error is mostly that of NH₃ and two alkanes, which it binds too weakly or not at all. In rev-vdW-DF2, 7 differences between them of over 0.2 eV (0.61 on average) were 25% off, and 100% had the right sign. So rev-vdW-DF2 missed our pass mark (0.2 eV and 25%, with differences under 50% off and 85% right in sign). Trends between faces are barely tested. No measured case had a halogen, a precursor or a large ligand, or was on Mo or a compound.", "A random 75 early fragments were searched again, about three times as hard and from another seed. In rev-vdW-DF2 that found a state over 0.1 eV lower (3% of a mean formation energy) in 6 of them, by at most 0.8 eV. The larger ones among them had had about 50 to 65 starts on PET-MAD, where later ones have 112."], "first_starts_that_became_something_else_on_PET-MAD": {"SiClOH* + Cl*": 21, "SiOH* + 2 Cl*": 4, "SiCl2* + OH*": 1}, "formation_energy_eV": {"reaction": "H2O(g) + SiH4(g) + 2 HCl(g) → SiCl2OH* + 3.5 H2(g)", "rev-vdW-DF2": -3.81, "r²SCAN+rVV10": -3.96, "optB88-vdW": -3.92, "RPBE": -2.5, "range": "1.46 eV, 41% of their mean size (0.15 eV without RPBE)", "signs": "agree"}, "in_rev-vdW-DF2": {"bonded": "O to 1 Mo; Si to 2 Mo", "bonds_to_the_slab_Å": {"O1–Mo(s)": [2.26], "Si3–Mo(s)": [2.48, 3.12]}, "own_bonds_Å": {"O1–H2": 0.98, "O1–Si3": 1.71, "Si3–Cl4": 2.1, "Si3–Cl5": 2.1}, "bader_charge_e": -0.37, "bader_charges_e": {"O1": -1.37, "H2": 0.58, "Si3": 1.92, "Cl4": -0.75, "Cl5": -0.74}, "work_function_eV": {"clean": 4.92, "with_it": 5.16}, "d_band_centre_of_the_bonded_atoms_when_clean_eV": -0.32, "largest_move_of_a_slab_atom_Å": 0.18, "wavenumbers_cm-1": "24 62 77 108 117 200 223 243 325 405 481 491 708 880 3589", "poses_and_their_eV_above_it_on_the_structures_mesh": [["O to 1 Mo; Si to 2 Mo", 0.0], ["Si to 1 Mo; Cl to 1 Mo", 0.24], ["O to 1 Si; Si to 1 Mo and 1 Si", 0.35]], "structure_Å": "O1 0.00 0.00 1.38; H2 0.12 0.74 2.01; Si3 -1.33 -1.08 1.48; Cl4 -2.71 0.05 2.59; Cl5 -0.67 -2.52 2.85; Mo(s) 0.15 0.38 -0.85; Mo(s) -1.76 -1.66 -0.89"}, "run_times": ["a search for a fragment's poses with the learned potential PET-MAD (59 atoms): 333 s on 16 vCPUs (Intel Xeon).", "relaxations with a learned potential, and not DFT (59 atoms): 19 s on one shared H100.", "rev-vdW-DF2 relaxation of a slab, 6 runs (54 to 59 atoms): 20 to 191 s each on 16 vCPUs (AMD EPYC, Intel Xeon).", "rev-vdW-DF2 single point on a slab, with a search for lower electronic states, 3 runs (54 to 59 atoms): 14 to 137 s each on 16 vCPUs (AMD EPYC, Intel Xeon).", "r²SCAN+rVV10 single point on a slab, with a search for lower electronic states, 2 runs (54 to 59 atoms): 105 to 109 s each on 16 vCPUs (AMD EPYC, Intel Xeon).", "optB88-vdW single point on a slab, with a search for lower electronic states, 2 runs (54 to 59 atoms): 19 to 71 s each on 16 vCPUs (AMD EPYC, Intel Xeon).", "RPBE single point on a slab, with a search for lower electronic states, 2 runs (54 to 59 atoms): 16 to 19 s each on 16 vCPUs (AMD EPYC).", "rev-vdW-DF2 force constants of an adsorbate by finite differences in the DFT code (59 atoms): 1,034 s on 16 vCPUs (Intel Xeon)."]}